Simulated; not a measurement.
{"molecule": "CoMe(CO)", "what": "The cross section and rate for the ionisation of carbonyl(methyl)cobalt by electrons, with its polarisability, in the gas", "formula": "C2H3CoO", "ligands": {"Me": "methyl", "CO": "carbonyl"}, "about": "Each species is calculated as one molecule in vacuum, in its lowest form found. Molecules are chosen to fill series, and some have never been made.", "series": ["The ions of MMe(CO), in the gas", "The ions of Co(CO)X, in the gas", "The ions of CoMe(CO)ₙ, in the gas"], "method": {"structure": "The lowest form found of the neutral, a triplet, from starts that the learned potential OrbMol-v2 proposed. It was relaxed in ωB97X-D3(BJ), in PySCF.", "cross_section": "The binary-encounter-Bethe (BEB) model of Kim and Rudd (Phys. Rev. A 50, 3954), a formula with no fitted constant, on the binding and kinetic energies of Hartree–Fock orbitals from PySCF 2.15.1. Those are in def2-TZVP. The level with the largest share (55%) of the orbital that ωB97X-D3(BJ)'s ion lacks is moved to ωB97M-V's vertical ionisation energy, as is any that lies above that, and the others keep Hartree–Fock's energies, which are often too deep. The rates depend strongly on those levels, so they're rougher than the peak. It's the total over all the ions that a collision gives, but leaves out excitation followed by autoionisation. Orbitals of like energies are listed together. Atoms beyond Ne have that basis uncontracted, and SBKJC core potentials, after Huo and Kim (Chem. Phys. Lett. 319, 576). Ionisation from those cores is left out.", "on_G₀W₀'s_levels": "The same sum, on ωB97X-D3(BJ)'s orbitals in that basis, with their binding energies from PySCF's G₀W₀ (density-fitted, by analytic continuation), and with no level moved. Each estimates a band of the photoelectron spectrum, without spin–orbit coupling, though beyond about 20 eV a real band often breaks up into satellites. Levels that DFT puts deeper than 40 eV only keep DFT's energies, and are marked so. A level's make-up is Löwdin's, in the free atoms' orbitals. Each spin has levels of its own, which only roughly stand for the ion's multiplets.", "dipole_and_polarisability": "ωB97M-V without its VV10 term, in PySCF, with all electrons in x2c-TZVPPall and diffuse functions. The polarisability is the electronic part alone, from the dipole in small static fields."}, "checks_against_measurements": ["On 1 measured peak cross section of a transition metal's compound, BEB on Hartree–Fock's levels is off by 0.30 Å² (2.0%), but that is too few to judge. BEB on G₀W₀'s levels is off by 9.7%.", "The rates, and the cross sections away from the peak, aren't checked.", "On 23 measured first photoelectron bands of transition metals' compounds (mostly closed shells), G₀W₀ is off by a mean of 0.25 eV (2.6%) and at most 0.7 eV, which passes the limit of 5% that was set beforehand. Their deeper levels aren't checked.", "On 16 measured polarisabilities (of hydrides, halides, three metallocenes and OsO4), ωB97M-V is off by a mean of 0.31 Å³ (3.6%), which passes the limit of 6% that was set beforehand, as do its trends. It had no case like this one, so this counts as unchecked."], "vertical_ionisation_energy_eV": {"ωB97M-V": 8.37, "PBE0-D3(BJ)": 8.38, "r²SCAN-D4": 8.61, "B2GP-PLYP-D3(BJ)": 8.89, "CCSD(T)": 8.46}, "Hartree–Fock_orbitals_[binding_eV,kinetic_eV,electrons]": [[9.0, 30.1, 1], [9.7, 130.6, 1], [9.7, 154.3, 1], [9.8, 55.4, 1], [12.2, 203.7, 1, "moved to the ionisation energy"], [12.9, 58.9, 2], [13.4, 29.5, 2], [13.8, 153.7, 1], [14.4, 211.4, 1], [14.9, 169.5, 2], [15.8, 215.4, 1], [17.6, 57.6, 2], [18.2, 48.4, 1], [18.3, 55.1, 2], [18.6, 84.2, 1], [22.5, 69.5, 2], [23.5, 33.9, 2], [41.6, 78.0, 2], [75.4, 113.4, 3], [83.0, 115.4, 3], [119.1, 59.9, 1], [125.5, 60.6, 1], [303.3, 435.9, 2], [309.9, 436.2, 2], [562.6, 794.4, 2]], "BEB_cross_section_Å²": {"10 eV": 0.153, "12 eV": 0.578, "15 eV": 1.38, "20 eV": 2.97, "30 eV": 5.61, "50 eV": 8.08, "70 eV": 8.87, "100 eV": 9.02, "200 eV": 7.84, "500 eV": 5.07, "1000 eV": 3.22}, "its_peak": {"eV": 92, "Å²": 9.04}, "BEB_rate_coefficient_for_Maxwellian_electrons_m³_per_s": {"kT = 2 eV": {"value": 2.8e-16, "with_the_methods'_highest_and_lowest_ionisation_energies": [2.7e-16, 2.8e-16]}, "kT = 3 eV": {"value": 2e-15, "with_the_methods'_highest_and_lowest_ionisation_energies": [1.9e-15, 2e-15]}, "kT = 5 eV": {"value": 1.2e-14, "with_the_methods'_highest_and_lowest_ionisation_energies": [1.1e-14, 1.2e-14]}, "kT = 10 eV": {"value": 5.8e-14, "with_the_methods'_highest_and_lowest_ionisation_energies": [5.8e-14, 5.8e-14]}}, "on_G₀W₀'s_levels": {"G₀W₀_levels_[binding_eV,kinetic_eV,electrons,make-up]": [[8.5, 166.1, 2, "79% Co 3d"], [8.6, 206.2, 1, "100% Co 3d"], [8.8, 39.8, 1, "63% C 2p, 23% Co 4s"], [9.2, 43.2, 1, "74% C 2p"], [10.0, 178.0, 2, "80% Co 3d"], [10.1, 210.5, 1, "100% Co 3d"], [10.5, 157.4, 1, "67% Co 3d"], [11.0, 214.8, 1, "100% Co 3d"], [12.8, 30.7, 2, "56% C 2p, 37% H 1s"], [12.8, 45.8, 2, "51% C 2p, 33% H 1s"], [16.2, 52.6, 1, "29% C 2s, 28% C 2p"], [16.3, 67.1, 1, "25% C 2p, 25% O 2p"], [16.6, 55.3, 4, "66% O 2p, 30% C 2p"], [19.7, 69.1, 2, "50% O 2p, 23% C 2s"], [20.8, 34.3, 2, "52% C 2s, 42% H 1s"], [35.6, 79.1, 2, "57% O 2s"], [66.8, 113.7, 3, "100% Co 3p", "DFT's"], [69.8, 114.8, 3, "100% Co 3p", "DFT's"], [104.9, 59.9, 1, "98% Co 3s", "DFT's"], [107.7, 60.3, 1, "98% Co 3s", "DFT's"], [280.5, 435.5, 4, "99% C 1s", "DFT's"], [525.8, 793.7, 2, "100% O 1s", "DFT's"]], "BEB_cross_section_Å²": {"10 eV": 0.252, "12 eV": 0.843, "15 eV": 1.97, "20 eV": 3.97, "30 eV": 7.07, "50 eV": 9.78, "70 eV": 10.6, "100 eV": 10.7, "200 eV": 9.22, "500 eV": 5.93, "1000 eV": 3.76}, "its_peak": {"eV": 88, "Å²": 10.7}, "BEB_rate_coefficient_for_Maxwellian_electrons_m³_per_s": {"kT = 2 eV": 4.2e-16, "kT = 3 eV": 2.8e-15, "kT = 5 eV": 1.6e-14, "kT = 10 eV": 7.4e-14}, "agreement": "Its first level, at 8.46 eV, is 1% above ωB97M-V's vertical ionisation energy. Its peak is 19% above that on Hartree–Fock's levels, and its rate at kT = 3 eV is 41% above theirs."}, "in_ωB97M-V": {"dipole_moment_D": 1.89, "mean_polarisability_Å³": 8.88}, "atoms_in_ωB97X-D3(BJ)_Å": "Co 0.000 0.000 0.000; C -1.634 0.229 1.101; H -1.741 -0.552 1.865; H -2.547 0.197 0.493; H -1.647 1.189 1.632; C 1.492 -0.196 -1.046; O 2.415 -0.312 -1.699", "run_times": ["ωB97X-D3(BJ) relaxations of a neutral species, with its vibrations, and its single points in four functionals and with spin–orbit coupling, and its ions at that structure, its Hartree–Fock orbitals and its dipole in small fields, in PySCF (7 atoms): 1,186 s on 4 vCPUs (AMD EPYC).", "ωB97X-D3(BJ) single points of a neutral and its cation, with the neutral's Hartree–Fock orbitals and G0W0 levels, in PySCF (7 atoms): 92 s on 4 vCPUs (AMD EPYC)."]}